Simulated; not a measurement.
{"formula": "In4Te3Se", "space_group": "P2/c", "property": "surface energy and work function", "of": {"face": "(0 1 0)", "termination": "In2Te2, with In2TeSe at 2.16 Å beneath it as cut"}, "method": {"name": "r²SCAN+rVV10 on a slab", "program": "dft", "known_error": "In our r²SCAN tests, work functions were 0.2 eV too low on average and up to 0.7 (37 faces of 16 crystals), and five elements' mean surface energies within 21% of measurement; compounds' are untested."}, "notes": ["The surface stress is rough: in our test on one face of a metal, it went from 0.8 to 1.9 N/m with the mesh and the thickness.", "The cut breaks 15.2 In–Te (3.07 to 3.13 Å) bonds per nm², for the two new faces together.", "The slab is bare and stoichiometric. A learned potential (PET-OMat) chose its cut and starting positions, from which r²SCAN+rVV10 relaxed it. A reconstruction may have been missed, and no other thickness was tried.", "The values leave out spin–orbit coupling."], "values": {"surface_energy_J_per_m2": 0.41, "work_function_eV": 4.31, "tensile_surface_stress_averaged_over_directions_N_per_m": 1.1, "outer_atoms_move_out_from_slab_middle_A": {"In": 0.03, "Te": -0.08}}, "structure": {"cell": {"a": 7.467, "b": 8.645, "c": 7.48, "beta": 109.75}, "sites": [["In", "4g", 0.2539, 0.1325, 0.0078], ["In", "4g", 0.2627, 0.3811, 0.497], ["Te", "2e", 0, 0.1256, 0.25], ["Te", "2e", 0, 0.6235, 0.25], ["Te", "2f", 0.5, 0.8735, 0.25], ["Se", "2f", 0.5, 0.3775, 0.25]], "relaxed_in": "r²SCAN+rVV10", "starting_structure": "a calculated one from the Alexandria database", "slab": {"atoms": 32, "thickness_A": 17.3, "surface_cell": {"a": 7.47, "b": 7.48, "gamma": 109.8}}}, "ground_state": {"method": "r²SCAN+rVV10", "program": "dft", "energy_above_hull_meV_per_atom": 68, "magnetic_order": "none"}, "notes_on_the_results": {"notes": ["Relaxing forms new In–In bonds of 3.17 Å.", "Another cut of this face gives 0.45 J/m²."]}, "run_times": {"this_property": ["The learned potential PET-OMat, first guess at the structure, which DFT may not use (16 atoms): 8 s on 4 vCPUs (AMD EPYC).", "The learned potential PET-OMat, screening and relaxations of candidate slabs, 3 runs (at most 112 atoms): from 46 s (1 face) to 4.3 min (16 faces) on 16 vCPUs, summing to 6.2 min.", "r²SCAN+rVV10 relaxation in a fixed cell, 2 runs (cell with vacuum, 5 steps): 5 s (32 atoms, 25 k-points) and 6 s (64 atoms, 9 k-points) on one H100 GPU.", "r²SCAN+rVV10 single point (32 atoms, 49 k-points, cell with vacuum): 4 s on one H100 GPU.", "r²SCAN+rVV10 single point, 2 runs: 32 s (16 atoms, 539 k-points) and 1.9 min (64 atoms, 25 k-points, cell with vacuum) on 16 vCPUs (AMD EPYC).", "r²SCAN+rVV10 single point (16 atoms, 550 k-points): 4.6 min on 4 vCPUs (Intel Xeon 6975P-C).", "r²SCAN+rVV10 relaxation in a fixed cell, 2 runs (32 atoms, 25 k-points, cell with vacuum): 55 s (6 steps) and 72 s (8 steps) on 16 vCPUs (AMD EPYC).", "r²SCAN+rVV10 single point, 3 runs: from 43 s (16 atoms, 8×8×8 k-mesh) to 71 s (32 atoms, 64 k-points, cell with vacuum) on 16 vCPUs (AMD EPYC), summing to 2.9 min.", "Together these used 4.0 vCPU-hours and 15 s of an H100.", "These runs were for 4 cuts of its faces together."]}}